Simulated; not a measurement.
{"formula": "Te", "space_group": "R-3", "property": "electronic permittivity and Born charges", "method": {"name": "HSE06 perturbation theory, with the ions held, on the structure from r²SCAN+rVV10", "program": "dft", "known_error": "In our tests of HSE06 on 19 crystals without moments, the electronic permittivity was typically 2% from the measured one, and at worst 35% too low, but no tested crystal was molecular or hydrogen-bonded."}, "notes": ["Those differ slightly, which adds to the error of any difference between the runs, and can by itself fail a check.", "The structure's stability wasn't tested in HSE06.", "The values leave out spin–orbit coupling.", "The remaining notes are on the crystal's structure and ground state.", "Without spin–orbit coupling, a narrow gap in r²SCAN+rVV10 of a compound of Sb, Te, Hg or Tl can be too wide as well as too narrow."], "caution": "Some of these results are doubtful; see the notes after them.", "structure": {"cell": {"a": 12.228, "c": 4.813}, "sites": [["Te", "18f", 0.0377, 0.2191, 0.1476]], "relaxed_in": "r²SCAN+rVV10", "starting_structure": "a calculated one from the Alexandria database"}, "values": {"electronic_permittivity": null, "refractive_index": null, "principal_refractive_indices": null, "birefringence": null, "reflectance_below_the_gap": null, "electronic_polarisability_Å3_per_formula_unit": null, "electronic_permittivity_tensor": null, "born_charges_e": null}, "ground_state": {"method": "r²SCAN+rVV10", "program": "dft", "energy_above_hull_meV_per_atom": 27, "magnetic_order": "none"}, "notes_on_the_results": {"notes": ["The numbers that follow are only as calculated, and are too unsure to count as results. The response to a field didn't converge with the k-points of our usual mesh, and no finer one was run.", "Electronic permittivity ε∞, with the ions held: 27.02 in the plane of a and b and 11.70 along c, with a mean of 21.91. Well below the gap and above the vibrations, the mean gives a refractive index of 4.681, and the birefringence is 1.778, with the lower index for a field along c.", "Born charges in e, as means over directions: Te 0.00 (principal values −4.27, −1.33 and +5.60).", "Where the gap without exact exchange is narrow or closed, as it is here, HSE06's electronic permittivity can be far off.", "The remaining notes are on the crystal's structure and ground state.", "The crystal lies 27 meV per atom above another structure of this formula, a measured one (COD 9008580) in space group P3_221, whose strongest bonds, judged by their lengths, form chains."]}, "run_times": {"this_property": ["HSE06 single point (6 atoms, 54 k-points): 14 s on 16 vCPUs (AMD EPYC).", "HSE06 DFPT permittivity and Born charges with their ground state (6 atoms, 54 k-points): 5.7 min on 32 vCPUs (AMD EPYC).", "r²SCAN DFPT permittivity and Born charges with their ground state (6 atoms, 54 k-points): 2.2 min on 4 vCPUs (AMD EPYC).", "r²SCAN DFPT permittivity and Born charges with their ground state (6 atoms, 200 k-points, 2,048-point k-mesh for the density and further k-points of its own for the field's response): 1.8 min on 16 vCPUs (AMD EPYC).", "Together these used 3.7 vCPU-hours."]}}